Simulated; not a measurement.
{"formula": "WO3", "space_group": "Pbcn", "property": "point defect", "of": {"defect": "Ta on W's site"}, "method": {"name": "DD-RSH-CAM supercell at one k-point, with the atoms held where r²SCAN left them after a search in PBEsol, and corrected for its size", "program": "VASP 6.6.1, with our DFT code for the band gap and the permittivities, and pydefect 0.10.1 for the correction", "known_error": "Four deep acceptors' levels were 0.4 to 1.2 eV deeper than measured."}, "notes": ["Charges from +3 to −1 were calculated, in a supercell of 64 atoms whose images lie 10.5 Å apart. There, at one mean-value k-point, away from Γ, VASP relaxed 16 defect structures with PBEsol, and then, with r²SCAN, the best at each charge that the defect held. A relaxation stops, often at its first step in the second functional, once it is predicted to gain under 4 meV more in the first or 8 meV in the second, and that gain is counted. One that runs out of steps may have up to 50 meV left. The size correction (after Kumagai and Oba) uses a static permittivity of 11 to over 200 by axis.", "Where Ta has a partly filled d or f shell, its levels are less sure, since its structures and spins are r²SCAN's, and a hybrid too can misplace such a shell.", "Only the nearest neighbours are listed, so longer bonds may be left out.", "The remaining notes are on the crystal's structure and ground state.", "A measured crystal that otherwise matches it is reported with a distortion to a lower symmetry, which the calculated one lacks.", "The gap in r²SCAN is typically 20 to 30% too narrow, by our tests."], "caution": "Some of these results are doubtful; see the notes after them.", "structure": {"cell": {"a": 7.338, "b": 7.769, "c": 7.58}, "sites": [["W", "8d", 0.2482, 0.2181, 0.0279], ["O", "8d", 0.0004, 0.2206, 0.9655], ["O", "8d", 0.2144, 0.2424, 0.2594], ["O", "8d", 0.2181, 0.4948, 0.0122]], "relaxed_in": "r²SCAN", "starting_structure": "a calculated one from the Materials Project"}, "values": {"host_band_gap_eV": 3.75, "stable_charges": null, "transition_levels": [{"charges": "+2/-1", "above_valence_band_eV": null, "below_conduction_band_eV": null}]}, "ground_state": {"method": "r²SCAN", "program": "our DFT code", "energy_above_hull_meV_per_atom": 0, "magnetic_order": "none"}, "notes_on_the_results": {"notes": ["VASP then ran DD-RSH-CAM on five of the defect's structures and on the perfect cell, with the atoms held. Those are the states that were stable in r²SCAN or might become so, and the hybrid hasn't tested any other charge. The valence-band top is the perfect cell's highest level, moved by r²SCAN's step from its k-point to the true top, and the gap of 3.8 eV is DD-RSH-CAM's by our DFT code. These values leave out spin–orbit coupling, which narrows the ground state's gap by 0.07 eV. DD-RSH-CAM's share of exact exchange falls from 100% at short range to 19% at long range, which is the inverse of the crystal's electronic permittivity, and is half way between at 0.4 Å. Where a band edge is made of d levels whose shell isn't full, DD-RSH-CAM's gap can be far too wide: by 1 to 3 eV in the monoxides from MnO to NiO (Liu et al., 2020, J. Phys.: Condens. Matter 32, 015502). In our tests it is 0.7 eV too wide in TiO₂, whose shell is empty, and in LiCoO₂, whose cobalt has no moment, it is 6.5 eV where HSE06 gives 4.2.", "The study in r²SCAN has these doubts. The closed shell at a charge of +1 came out unstable beside a stable open one, from whose structure it wasn't started. So a lower form or spin of it may have been missed, and its energy and levels aren't settled. The hybrid ran only on its structures, so a level beside a charge of +1 isn't settled here either.", "As the Fermi level rises through the gap, the defect's charge seems to go from +2 to −1. (+2/−1) isn't settled, and came out 1.96 eV above the valence-band top and 1.79 eV below the conduction-band bottom. It takes more than one electron at once (negative U), and there the charge +1 lies 0.69 eV higher and 0 lies 0.47 eV higher.", "Counting from the valence-band top, the study from r²SCAN's energies, in HSE06's gap of 2.9 eV, has (+2/−1) at 1.02 eV. That puts (+2/−1) 1.86 eV below HSE06's conduction-band bottom. Not all of that study's levels are settled.", "At a charge of −1, it has 6 O at 1.84 to 2.19 Å, where W had 6 O at 1.76 to 2.16 Å. At a charge of +2, with one unpaired electron and 92% of the atoms' spin on two O, it has 6 O at 1.84 to 2.17 Å, where W had 5 O at 1.76 to 2.08 Å, and lies 0.5 Å off the site, and one O atom has moved 1.4 Å off its site.", "At a charge of 0, DD-RSH-CAM leaves a force of 2.3 eV/Å, net of any in the perfect cell, on an atom of a localised state that misses being stable by 0.47 eV, so that state might gain up to some tenths of an eV by relaxing."]}, "run_times": {"this_property": ["Our DFT code, r²SCAN DFPT permittivity and Born charges with their ground state (32 atoms, 36 k-points, further k-points of its own for the field's response): 1.9 min on 16 vCPUs (AMD EPYC).", "Our DFT code, RPA@r²SCAN dielectric matrix at one q-point with its ground state (32 atoms, 2 k-points, 1,803 empty bands, 150 eV screening cutoff): 73 s on 16 vCPUs (AMD EPYC).", "Our DFT code, DD-RSH-CAM single point (32 atoms, 3×3×3 k-mesh): 2.0 min on 16 vCPUs (AMD EPYC).", "Our DFT code, HSE06 single point (32 atoms, 3×3×3 k-mesh): 70 s on 16 vCPUs (AMD EPYC).", "Our DFT code, r²SCAN single point with band energies (32 atoms, 54 k-points, bands at 4 k-points): 9 s on 16 vCPUs (AMD EPYC).", "Our DFT code, r²SCAN DFPT Γ-point phonons, permittivity and Born charges with their ground state (32 atoms, 36 k-points, further k-points of its own for the field's response): 3.5 min on 16 vCPUs (AMD EPYC).", "Our DFT code, r²SCAN DFPT Γ-point phonons with their ground state (32 atoms, 128 k-points): 3.9 min on 16 vCPUs (AMD EPYC).", "pydefect, finite-size charge corrections, 29 runs: 2 to 4 s each on 4 vCPUs, summing to 87 s.", "Its runs, timed or not, include those on the perfect crystal, and the semilocal search for the defect's structures."]}}